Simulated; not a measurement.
{"property": "core-level binding energies and their shifts (XPS)", "surface": "amorphous Al₂O₃ with 7.2 OH per nm²", "species": "OH (hydroxyl radical), after a reaction on the surface. It has become H2O (with H from the slab, bonded to the surface's Al). Within the slab 1 O–H bond opened.", "structure_from": "r²SCAN+rVV10 in our DFT code relaxed it, after a search with a learned potential. That search was for the whole adsorbate and met this product on the way, so other products may lie lower, and the barrier to it wasn't calculated. In that functional it lies at -1.53 eV from the clean slab and the free adsorbate.", "series": ["Core levels of the products of the adsorption of OHx on amorphous Al₂O₃ with 7.2 OH per nm², changing the number of H", "Core levels of the products of the adsorption of the radicals CH3, NH2, OH and F on amorphous Al₂O₃ with 7.2 OH per nm², changing the element", "Core levels of the products of the adsorption of OH on hydroxylated amorphous oxides, changing the oxide", "Core levels of the products of the adsorption of OH on hydroxylated Al₂O₃, changing its form and face", "Core levels of the products of the adsorption of OH on amorphous Al₂O₃, changing how the surface is ended"], "slab": "The slab was cut from a glass that the learned potential PET-MAD-S 1.6 quenched from the melt, and that r²SCAN+rVV10 relaxed to zero stress. Its lower part is held, and carries three split water molecules. That potential placed the water, and annealed the slab, and r²SCAN+rVV10 then chose among several forms. Here its cell has 36 Al, 62 O and 15 H in all, on 1.11 nm², which makes 0.90 of the added species per nm². This is one patch of 1.1 nm² of one glass, whose sites differ from each other and from other patches'. The clean face is metastable, as a rearranged form of a slab of 111 atoms lies about 1.0 eV lower in r²SCAN+rVV10.", "definition": "A binding energy is the energy that takes one electron out of that atom's core shell, with the other electrons relaxed and the nuclei held, as in the main line of an X-ray photoelectron spectrum (XPS). It counts from the clean face's vacuum level, with the substrate's own lines held where they are on the clean face, as spectra are aligned in practice. A measured spectrum counts from the sample's Fermi level, and so lies several eV lower, so it's the distances between the lines here, the substrate's included, that compare with one. A shift is this line less the other, so that a positive one is a higher binding energy. Its initial-state part is the change in the depth of the shell's Kohn–Sham level without a hole, and its final-state part is the rest, which is negative where the hole is better screened. Satellites, multiplets and vibrations are left out.", "method": "Plane-wave PAW DFT in VASP 6.6.1, in r²SCAN, HSE06 and PBEsol, all on that one structure, with a cutoff of 450 eV, real-space projectors, Gaussian smearing of 0.05 eV, the Γ point, and the Coulomb kernel cut off across the vacuum. The PAW files are Al_GW, O and H. Each energy is the difference of two self-consistent total energies, with and without the hole (ΔSCF). The hole is spherical and has no spin, and the rest of the core is frozen. The runs are spin-polarised, with the total moment held at 1 μB. The electron leaves the slab. Our own classical correction turns the thin slab, with a hole in every cell, into a thick solid with one hole. It treats the hole as a charge in a layered dielectric (after Komsa and Pasquarello, Phys. Rev. Lett. 110, 095505, 2013), whose permittivity is the slab's own answer to a field in r²SCAN. With a hole the bands' fillings are held, with few or no empty bands, so VASP's warnings of too few bands and of their order are expected. The energy is minimised until a step gains under 3 meV, or for at most 21 steps (twice, if those still gain over 30), in PBEsol from the ground state's orbitals, and then in each other functional from the last one's. That aims at the state which grows out of the ground state, though where the hole pulls an empty level down, electrons can drift into it. Charges are Bader's, from critic2, and count the hole's own. They're only a rough guide to a shift, since a hole makes its atom's basin swell, and the border between two atoms of one element moves easily. So a species' gain of Bader electrons overstates what the hole draws from the slab, most of all where its atom is bonded to the surface. A bond here is a distance within about 0.4 Å of the sum of two covalent radii.", "scale": "The calculation gives only differences, so each functional is made to match one measured line of each element, which no shift depends on: O 1s at 539.9 eV in H2O gas (as given by Ozaki et al., 2016); Al 2p3/2 at 72.7 eV from the Fermi level in aluminium (as given by Preobrajenski et al., 2021), with HSE06 made to match r²SCAN on AlCl3 gas instead. ", "known_errors": "Our lab check was on OH, water and small molecules on oxides, half of them on TiO₂. r²SCAN missed 14 measured shifts between two lines of one element in one sample by 0.30 eV on average, or 11% of their mean size (HSE06 by 0.31 eV and PBEsol by 0.29 eV), and by 1.1 at most, and had the right sign in 14 of the 14 of 0.2 eV or more. It missed 4 distances between lines of unlike elements by 0.34 eV on average, or 0.16% (HSE06 by 0.26 eV and PBEsol by 0.53 eV), and by 0.5 at most. That met our own marks. It had no case like this one, with such a species on this sort of substrate, so these values' errors may be larger. The scale of Al is set in a metallic crystal, and carries over to other materials less well. On such scales r²SCAN's binding energies of gases were off from measurements by -0.1 to +0.1 eV for Sn, -1.2 to -0.3 eV for Ti, -1.1 to -0.3 eV for Cr, +0.3 to +0.4 eV for Fe and +0.2 to +0.9 eV for Co (at most 0.3%), and no other element was tested. A distance between such a line and another element's has that error too, and shifts between like compounds should be surer. On the molecules by which we chose the PAW files, r²SCAN's shifts differed on average from those of all-electron PySCF, whose whole core relaxes, by 0.03 eV for O (2%; 8 molecules; 0.05 eV in the final-state part alone) and 0.15 eV for Al (6%; 6 molecules; 0.09 eV in the final-state part alone). In tests on a few insulators and semiconductors, a line moved by 0.03 eV on average and 0.16 at most with the holes twice as far apart, at the same coverage (21 holes, in PBEsol); by 0.03 eV on average and 0.10 at most with a thicker slab (9 holes, in PBEsol); by 0.01 eV on average and 0.08 at most with a finer k-mesh (15 holes, in PBEsol); by 0.03 eV on average and 0.13 at most with a cutoff of 600 eV and exact projectors (9 holes, in r²SCAN). Between our thin slabs of one compound, the distance of the substrate's own lines from each other varies by up to about 0.4 eV (0.7 in SrTiO₃). No shift of a surface species from a free molecule was checked against measurements, and such a one also has the error of the face's vacuum level. The lines are for this coverage, and include the field of the species in the other cells. In three PBEsol tests outside metals, a quarter of the coverage moved a line by 0.14 to 0.37 eV, or 14 to 27% of the species' change to the vacuum level. A line also depends on its structure: bonds 0.02 Å shorter moved one molecule's Hf 4f by 0.22 eV.", "substrate": {"about": "Its own lines are of a hole on one atom near the clean slab's middle, which is only 5 Å under its outermost atoms, moved by their initial-state shifts to the mean of that element's atoms there.", "binding_energy_eV": {"Al 2p3/2": {"r²SCAN": 79.2, "HSE06": 79.16, "PBEsol": 78.93}, "O 1s": {"r²SCAN": 536.03, "HSE06": 535.99, "PBEsol": 536.04}}, "standard_deviation_of_those_atoms'_levels_in_r²SCAN_eV": {"Al": 0.38, "O": 0.44}, "electronic_permittivity_in_the_slab's_middle_in_r²SCAN": 2.9, "change_of_the_vacuum_level_from_the_clean_face's_in_r²SCAN_eV": -0.43}, "lines": [{"line": "O 1s", "atom": "O1", "which_is": "O in H2O, bonded to 2 H, and to Al of the surface", "atoms_like_it_with_itself": 1, "bond_lengths_ang": {"H": [0.97, 0.99], "surface Al": [2.12]}, "hydrogen_bonds": ["donated to O, 2.08 Å from the H", "donated to O, 1.71 Å from the H"], "height_over_the_clean_face's_outermost_heavy_atom_ang": -1.6, "binding_energy_eV": {"r²SCAN": 538.03, "HSE06": 538.0, "PBEsol": 537.86}, "shifts": [{"from": "the substrate's own line", "eV": {"r²SCAN": 2.0, "HSE06": 2.01, "PBEsol": 1.82}, "initial-state_part_in_r²SCAN_eV": 1.02, "final-state_part_in_r²SCAN_eV": 0.98}, {"from": "free H2O's O bonded to 2 H", "eV": {"r²SCAN": -1.87, "HSE06": -1.9, "PBEsol": -2.04}, "initial-state_part_in_r²SCAN_eV": 0.33, "final-state_part_in_r²SCAN_eV": -2.2}], "in_r²SCAN": {"bader_charge_without_and_with_the_hole_e": [-1.39, -0.87], "species'_gain_of_bader_electrons_with_the_hole": 0.2, "correction_for_the_hole's_images_already_included_eV": 2.67}}, {"line": "Al 2p3/2", "atom": "Al2", "which_is": "surface Al bonded to 5 O, and to O of the species", "atoms_like_it_with_itself": 1, "bond_lengths_ang": {"O": [1.78, 1.84, 1.89, 1.95, 1.96], "species O": [2.12]}, "height_over_the_clean_face's_outermost_heavy_atom_ang": -3.4, "binding_energy_eV": {"r²SCAN": 79.23, "HSE06": 79.19, "PBEsol": 78.93}, "shifts": [{"from": "the substrate's own line", "eV": {"r²SCAN": 0.03, "HSE06": 0.03, "PBEsol": 0.0}, "initial-state_part_in_r²SCAN_eV": -0.07, "final-state_part_in_r²SCAN_eV": 0.1}], "in_r²SCAN": {"bader_charge_without_and_with_the_hole_e": [2.52, 2.99], "correction_for_the_hole's_images_already_included_eV": 2.52}}, {"line": "O 1s", "atom": "O3", "which_is": "surface O bonded to 2 Al", "atoms_like_it_with_itself": 1, "bond_lengths_ang": {"Al": [1.86, 1.89]}, "height_over_the_clean_face's_outermost_heavy_atom_ang": -2.7, "doubt": "The atom has a moment, so its measured line is split by the hole's spin, and this is only about the mean of those parts.", "binding_energy_eV": {"r²SCAN": null, "HSE06": null, "PBEsol": null}}], "agreement_of_the_functionals": {"shifts_whose_sign_they_agree_on": 2, "shifts_whose_sign_they_disagree_on": 0, "other_shifts_within_0.1_eV_of_zero_in_one_or_more": 1, "their_mean_span": "0.13 eV, or 10% of the shifts' mean size"}, "clean_face's_top_atoms'_binding_energies_in_r²SCAN_eV": ["O bonded to H and 2 Al, 1.3 Å deep: 537.32", "O bonded to H and 2 Al, 2.4 Å deep: 537.54", "Al bonded to 5 O, 1.4 Å deep: 79.40", "Al bonded to 5 O, 3.2 Å deep: 79.84", "O bonded to H and Al, 0.0 Å deep: 536.31", "O bonded to H and Al, 0.5 Å deep: 537.19", "O bonded to H and 3 Al, 2.9 Å deep: 537.35", "Al bonded to 6 O, 2.8 Å deep: 79.67", "O bonded to 3 Al, 2.8 Å deep: 535.97", "O bonded to 3 Al, 2.8 Å deep: 536.76", "Al bonded to 4 O, 3.0 Å deep: 79.31", "O bonded to 2 Al, 2.5 Å deep: 535.84"], "structure": {"about": "In Å, with z along the outward normal. The atoms with lines are numbered, and the rest of the species and the slab's nearest atoms follow.", "cell_ang": [[10.363, 0.0, 0.0], [-0.074, 10.699, 0.0], [0.0, 0.0, 22.0]], "atoms": ["O1 0.00 0.00 0.00", "Al2 -1.04 0.11 -1.85", "O3 2.37 -1.81 -1.13", "H 0.39 -0.84 0.29", "H -0.52 0.40 0.74", "O -1.75 1.35 1.45", "O -0.56 -1.57 -2.17", "O -1.29 1.87 -1.38", "Al 1.32 -3.34 -0.94", "O -2.60 -0.13 -0.81", "Al 3.82 -0.78 -1.73", "O -2.14 0.24 -3.46", "O 0.78 0.40 -2.52", "O 1.33 -2.65 0.75", "H -1.42 2.15 1.85", "O 2.93 -1.21 -3.28", "H -0.38 2.22 -1.05", "Al 1.08 -1.34 -3.06", "H 2.17 -2.49 1.18", "O 1.23 -3.24 -2.78", "Al -2.84 1.46 0.08", "O 5.11 -1.76 -0.94", "H -0.65 -3.42 0.33", "O 3.53 0.88 -1.23", "Al -1.75 -2.61 -2.83", "O 1.08 2.73 -0.93", "Al 1.92 1.55 -1.90", "O -0.49 -3.75 -0.56", "Al -1.34 -0.48 -4.99"]}, "run_times": ["the ground state of a slab in VASP, in PBEsol and then r²SCAN and then HSE06, with its answer to a field (113 atoms): 1,899 s on 16 vCPUs (AMD EPYC).", "a core hole of a slab in VASP, in PBEsol and then r²SCAN and then HSE06, 3 runs (113 atoms): 629 to 956 s each on 16 vCPUs (AMD EPYC).", "a core hole of a slab in VASP, in r²SCAN and then HSE06 (113 atoms): 1,098 s on 16 vCPUs (AMD EPYC)."]}